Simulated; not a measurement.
{"formula": "GeTe", "space_group": "R3m", "property": "point defect", "of": {"defect": "La on Ge's site"}, "method": {"name": "DD-RSH-CAM supercell at one k-point, with the atoms relaxed from where r²SCAN+rVV10 left them after a search in PBEsol, and corrected for its size, with r²SCAN+rVV10's changes of energy in a larger supercell of 100 atoms", "program": "VASP 6.6.1, with our DFT code for the band gap and the permittivities, and pydefect 0.10.1 for the correction", "known_error": "Seventeen donors' levels were 0.19 eV from measured ones on average, but the six deeper than 0.1 eV were 0.4 off and the worst 1.7; those tests had no larger supercell and no relaxation in the hybrid. This method failed a later check on impurities in Ge, which was that check's only host with a gap under 1 eV. It missed 3 of 7 measured levels, and we allowed at most a fifth. With each missed one put at a band edge, it was off by 30% of the gap on average, and a guess of mid-gap by 38%. That leaves out 23 more, which it hadn't settled or hadn't been run for."}, "notes": ["Charges from +1 to −3 were calculated, in a supercell of 50 atoms whose images lie 10.8 Å apart. There, at one mean-value k-point, away from Γ, VASP relaxed 21 defect structures with PBEsol, and then, with r²SCAN+rVV10, the best at each charge that the defect held. A relaxation stops, often at its first step in the second functional, once it is predicted to gain under 4 meV more in the first or 8 meV in the second, and that gain is counted. One that runs out of steps may have up to 50 meV left. The size correction (after Kumagai and Oba) uses a static permittivity of 39 to 104 by axis.", "Only the nearest neighbours are listed, so longer bonds may be left out.", "A shallow level's depth isn't the hybrid's own, since the model takes its mass and permittivity from the study in r²SCAN.", "The remaining notes are on the crystal's structure and ground state.", "A real form can lie above another if it is made at high pressure or temperature. DFT can also misrank two forms, as r²SCAN puts rutile above anatase, and hcp Co above bcc.", "Without spin–orbit coupling, a narrow gap in r²SCAN+rVV10 of a compound of Sb, Te, Hg or Tl can be too wide as well as too narrow."], "caution": "The crystal's structure or ground state is in some doubt; see the notes after the results.", "values": {"host_band_gap_eV": 0.56, "stable_charges": [1, 0], "further_charges_may_be_stable": true, "transition_levels": [{"charges": "+1/0", "above_valence_band_eV": 0.56, "below_conduction_band_eV": 0.0, "kind": "shallow donor"}]}, "structure": {"cell": {"a": 4.172, "c": 10.81}, "sites": [["Ge", "3a", 0, 0, 0], ["Te", "3a", 0, 0, 0.4677]], "relaxed_in": "r²SCAN+rVV10", "starting_structure": "a calculated one from the Materials Project"}, "ground_state": {"method": "r²SCAN+rVV10", "program": "our DFT code", "energy_above_hull_meV_per_atom": 24, "magnetic_order": "none"}, "notes_on_the_results": {"notes": ["VASP then relaxed the perfect cell and five of the defect's structures in DD-RSH-CAM, on the same lattice but without dispersion forces. The perfect cell's atoms moved by up to 0.01 Å, which gained 0.01 eV, and the defect's structures were given the same moves beforehand. The valence-band top is the perfect cell's highest level, moved by r²SCAN's step from its k-point to the true top, and the gap of 0.6 eV is DD-RSH-CAM's by our DFT code. These values leave out spin–orbit coupling, which narrows the ground state's gap by 0.08 eV. DD-RSH-CAM's share of exact exchange falls from 100% at short range to 3% at long range, which is the inverse of the crystal's electronic permittivity, and is half way between at 0.4 Å.", "With r²SCAN+rVV10, VASP also relaxed the states that are stable or nearly so in a larger supercell, of 100 atoms whose images lie 14.0 Å apart, and corrected them likewise. That changed their energies by −0.25 eV at +1, −0.10 eV at −1 and +0.07 eV at −2. DD-RSH-CAM wasn't run in that cell, and its energies at those charges are given the same changes.", "As the Fermi level rises through the gap, the defect's charge goes from +1 to 0. (+1/0) is shallow: no deeper state of its electron was found, and a hydrogen-like model with a calculated band mass of 0.19 free-electron masses binds it by under 0.01 eV. No negative state was found to be stable in the gap (though the crossing (+1/−1) lies only 0.24 eV inside the conduction band).", "Counting from the valence-band top, the study from r²SCAN+rVV10's energies, in HSE06's gap of 0.7 eV, has (+1/0) shallow, under 0.01 eV from the conduction-band bottom by a hydrogen-like model.", "At a charge of +1, it has 6 Te at 3.15 to 3.19 Å, where Ge had 6 Te at 2.81 to 3.24 Å, and lies 0.4 Å off the site.", "In DD-RSH-CAM some of the charge is in a band at a charge of 0, so that state is left out.", "The defect's own relaxation in DD-RSH-CAM gained 0.01 eV at +1, 0.06 eV at −1, 0.07 eV at −2 and 0.08 eV at −3.", "Where La has a partly filled d or f shell, its levels are less sure, since its starting structures and spins come from semilocal functionals, and a hybrid too can misplace such a shell. At a charge of −1 the extra electrons spread widely from each of the search's usual starting structures that settled in PBEsol, whose conduction band lies too low. So four distorted starting structures were relaxed again at a k-point where that band lies 0.08 eV higher. The lowest structure that kept those electrons localised wasn't the best at that charge back at the usual k-point. A DX centre isn't ruled out.", "These further numbers aren't settled. A state at a charge of 0 isn't counted, since some of the charge is in a band. If it is counted, then by DD-RSH-CAM's own states, at +1, 0, −1, −2 and −3, (+1/0) lies 0.48 eV inside the conduction band. The energy of so spread an electron depends on the cell. At its one k-point, the perfect crystal's lowest empty level lies 0.41 eV above the conduction-band bottom, and the electron gains up to 0.05 eV by exchange with itself.", "The functionals r²SCAN+rVV10, HSE06 and DD-RSH-CAM agree that this defect can turn positive (a donor level), and that it is stable at a charge of +1 and 0. A level counts here however deep it is, and needn't dope the crystal. Further charges may be stable in each. The one level that can be compared is (+1/0): r²SCAN+rVV10, HSE06 and DD-RSH-CAM make it shallow by the same hydrogen-like model, and differ by 1% of the gap. These results aren't independent: each hybrid starts from r²SCAN+rVV10's structures and spins and tries no other charge, and r²SCAN+rVV10 takes HSE06's band edges.", "Across a series of dopants on Ge's site in this crystal, r²SCAN+rVV10 and HSE06 agree on the trend of the levels that both give as values. Among 13 dopants, 33 pairs of those levels have the same charges and lie at least 5% of the gap apart in some functional, and both put 33 of these pairs in the same order. That leaves out any level that one of them doesn't settle, on which they may agree less. On whether a dopant can turn positive, negative, both or neither anywhere in the gap, they agree for 17 of the 21 whose stable charges both give. DD-RSH-CAM has too few of those levels to be compared.", "The remaining notes are on the crystal's structure and ground state.", "The crystal lies 24 meV per atom above another structure of this formula, one from Alexandria in space group R-3m, whose strongest bonds, judged by their lengths, form layers."]}, "run_times": {"this_property": ["Our DFT code, r²SCAN DFPT permittivity and Born charges with their ground state (2 atoms, 9×9×9 k-mesh, 18×18×18 k-mesh for the density and further k-points of its own for the field's response): 2.1 min on 4 vCPUs (Intel Xeon 6975P-C).", "Our DFT code, RPA@r²SCAN dielectric matrix at one q-point with its ground state (2 atoms, 2×2×2 k-mesh, 488 empty bands, 150 eV screening cutoff): 3 s on 4 vCPUs (AMD EPYC).", "Our DFT code, DD-RSH-CAM single point (2 atoms, 7×7×7 k-mesh): 14 s on 16 vCPUs (AMD EPYC).", "Our DFT code, DD-RSH-CAM's screened stand-in single point with band energies (2 atoms, 7×7×7 k-mesh, bands at 8 k-points): 44 s on 16 vCPUs (AMD EPYC).", "Our DFT code, r²SCAN single point, 2 runs (2 atoms): 4 s (9×9×9 k-mesh) and 7 s (196 k-points) on 4 vCPUs (Intel Xeon).", "Our DFT code, r²SCAN single point with band energies, 4 runs (2 atoms): from 4 s (432 k-points, bands at 45 k-points) to 12 s (432 k-points, bands at 249 k-points) on 4 vCPUs, summing to 24 s.", "Our DFT code, HSE06 single point with band energies (2 atoms, 7×7×7 k-mesh, bands at 8 k-points): 24 s on 16 vCPUs (AMD EPYC).", "Our DFT code, r²SCAN DFPT Γ-point phonons, permittivity and Born charges with their ground state (2 atoms, 9×9×9 k-mesh, 18×18×18 k-mesh for the density and further k-points of its own for the field's response): 2.0 min on 4 vCPUs (AMD EPYC).", "pydefect, finite-size charge corrections, 31 runs: 1 to 3 s each on 4 vCPUs (AMD EPYC), summing to 60 s.", "Its runs, timed or not, include those on the perfect crystal, and the semilocal search for the defect's structures."]}}